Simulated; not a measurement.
{"formula": "Y2Co3Al14", "space_group": "P6_3/mmc", "property": "optical response and colour of a metal", "method": {"name": "r²SCAN", "program": "dft", "known_error": "In our tests on 21 metals, its reflectance near 633 nm missed the measured one by 4 percentage points in the median, but by 19 to 28 in copper, TiN and AuAl₂, and in an earlier test by 38 in VN."}, "notes": ["The spectrum is that of independent particles, without local fields or spin–orbit coupling. The free electrons' damping isn't calculated, but taken as 0.1 eV. The transitions between bands are smeared by 0.1 eV, and their lifetimes, which would smooth peaks and dips, are left out.", "A reflectance is a flat surface's at normal incidence, and the colour is that of its mirror reflection in daylight. They and ε are means over polarisations. The film is free-standing and has that mean ε, and the sunlight is AM1.5G. The sphere is far smaller than the wavelength, and a value for a range is a mean over photon energy. The dip is the lowest clear local minimum from 390 to 750 nm, and its place is only rough.", "The lowest plasmon is taken as the first energy at which ε₁ rises through zero with an ε₂ under 2, or under 5 if that zero is sharp. The strongest peak of energy loss can lie far higher. Over 8 eV ε₁ often grazes zero, so the plasmon can be many eV wide, and another zero could have counted. Its energy hasn't been tested against measurement."], "structure": {"cell": {"a": 8.847, "c": 8.708}, "sites": [["Y", "2b", 0, 0, 0.25], ["Y", "2c", "1/3", "2/3", 0.25], ["Co", "6g", 0.5, 0, 0], ["Al", "4f", "1/3", "2/3", 0.5967], ["Al", "12j", 0.3736, 0.0347, 0.25], ["Al", "12k", 0.1716, 0.3432, 0.0214]], "relaxed_in": "r²SCAN", "starting_structure": "a calculated one from the Alexandria database"}, "values": {"unscreened_plasma_energy_of_free_electrons_eV": 2.36, "least_unscreened_plasma_energy_over_polarisations_eV": 1.79, "polarisation_of_plasmon_and_onset": "along c", "lowest_plasmon_eV": 16.49, "interband_onset_eV": null, "reflectance_percent": {"450 nm": 57, "550 nm": 57, "633 nm": 59, "650 nm": 60}, "permittivity_at_633_nm": {"ε1": 0.8, "ε2": 30}, "dip_in_reflectance": {"wavelength_nm": 400, "reflectance_percent": 55}, "interband_ε2": {"0.5 eV": 75, "0.75 eV": 53, "1 eV": 38, "1.25 eV": 41, "1.5 eV": 37, "2 eV": 29, "3 eV": 20, "5 eV": 9.4}, "colour_CIELAB": {"L*": 80, "a*": 1, "b*": 0, "C*": 1}, "sunlight_absorbed_by_an_opaque_piece_percent": 40, "daylight_through_a_10_nm_film_percent": 16, "width_of_hyperbolic_range_eV": 0.0, "absorption_of_a_small_sphere_in_water_um2_per_um3": {"400 to 700 nm": 11, "700 to 1350 nm": 3.4}, "mean_interband_ε2_from_800_to_2500_nm": 47}, "ground_state": {"method": "r²SCAN", "program": "dft", "energy_above_hull_meV_per_atom": 0, "magnetic_order": "none"}, "notes_on_the_results": {"notes": ["The free electrons' plasma energy is 2.36 eV (1.8 across c and 3.2 along c). The plasmon is given for light polarised along c, where the crystal conducts best. That polarisation's ε₁ first rises through zero at 0.42 eV, but with an ε₂ of 62 that is too damped to count as a plasmon. The lowest zero that is sharp, or has little loss, is the plasmon at 16.49 eV.", "For light polarised along c, the ε₂ of the transitions between bands is already over 1 at 0.3 eV, the lowest energy that is looked at, so no onset is given. A clear window, in which it stays under 1 just above the plasmon, is looked for only where the plasmon lies under 5 eV.", "At 633 nm, depending on the polarisation, it reflects 58% across c and 62% along c, a contrast of 5 points by the unrounded values.", "The absorption of a small sphere of it in water has no strong, clear peak between 0.5 and 5 eV, but rises to 49 μm² per μm³ by 5 eV. The sphere's plasmon needs ε₁ near −3.5 and a small ε₂.", "From 2.00 eV to 2.61 eV, ε₁ is negative for one polarisation and positive for another, and that is the widest of several such stretches. But to count as hyperbolic it has to be larger in size than ε₂ in both, and no such range is 0.05 eV wide. Within that stretch it comes nearest at 2.28 eV, where ε is 3.5 + 24i across c and −4.4 + 27i along c."]}, "run_times": {"this_property": ["r²SCAN single point with independent-particle optics (38 atoms, 5×5×5 k-mesh, 345 bands, k·p interpolation between the k-points): 82 s on 16 vCPUs (Intel Xeon)."]}}